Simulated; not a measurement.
{"series": "Wet etching of SiF₃–N(CH₃)SiH₃, with 3 further water molecules", "what_changes": "the etchant", "about": "These values are gathered from the members' own records, and the series may have further members that aren't given here. A pair of members is compared in the methods that have both. The methods disagree on it if two put it in opposite orders, each by more than any stated margin, and it's otherwise too close to tell if one is within that margin. Signs are counted likewise. A percentage is null where the mean size is within the margin. Agreement between methods doesn't show that they're right.", "quantities": [{"quantity": "the free-energy barrier at 25 °C, in kJ/mol, as the largest rise from the separate reactants, their complex or an intermediate", "methods_and_checks": ["Each cluster is a free molecule, whose name gives the bond that breaks after a dash, or as atoms 1 and 2 of its SMILES, and one step's rate isn't a film's etch rate. The functionals' values are def2-TZVPD single points by PySCF 2.15.1, in SMD water unless another continuum is named, on B3LYP-D4's structures, which a learned potential proposed, and with B3LYP-D4's vibrations. Any CCSD(T) is Psi4 1.11's DLPNO, with MP2's correction to the basis limit and ωB97M-V's solvation. The separate reactants are the cluster alone, and the etchant with its waters, each at 1 mol/L but for water, which is pure. Every method's barrier is along the path whose top is the lowest found by ωB97M-V, though it may start from a minimum beside that path, and every method's highest free energy is on that same path, which needn't be the lowest by the other methods. These calculations missed their check against measurements. ωB97M-V's barriers are 13 kJ/mol (17%) off on average for molecules in water, and order 49 of 53 clearly different pairs rightly, but its differences are about as far off as the measured ones are large. Against films' etch rates it's 27 kJ/mol (30%) off for Si, Ge and their compounds, and 44 (54%) too low for metals' oxides. It orders only 24 of 35 clear pairs of films rightly, and wrongly makes nitride faster than silica in dilute HF, and Ge slower than Si in H₂O₂.", {"for": ["OH⁻", "H₃O⁺ (hydrolysis)", "water, helped by H₃PO₄"], "about": "Water's own path also runs in such a bath, so a barrier above water's doesn't mean that this etchant slows the step."}, {"for": ["HF with H₃O⁺"], "about": "The etchant's parts start together, and the cost of bringing them together from a dilute bath is left out."}], "members": [{"member": "water", "note": "Associative. Its record lists a doubt.", "ωB97M-V": 40.9, "PBE0-D3(BJ)": 45.2, "r²SCAN-D4": 37.2, "LC-ωPBE-D3(BJ)": 41.1, "CCSD(T)": 55.6, "ωB97M-V in C-PCM": 60.4}, {"member": "OH⁻", "note": "Associative.", "ωB97M-V": 49.0, "PBE0-D3(BJ)": 42.0, "r²SCAN-D4": 35.4, "LC-ωPBE-D3(BJ)": 43.1, "CCSD(T)": 48.8, "ωB97M-V in C-PCM": 45.7}, {"member": "H₃O⁺ (hydrolysis)", "note": "Associative.", "ωB97M-V": 62.1, "PBE0-D3(BJ)": 60.2, "r²SCAN-D4": 56.7, "LC-ωPBE-D3(BJ)": 60.5, "ωB97M-V in C-PCM": 74.0}, {"member": "HF", "note": "Associative.", "ωB97M-V": 49.4, "PBE0-D3(BJ)": 41.1, "r²SCAN-D4": 42.9, "LC-ωPBE-D3(BJ)": 49.3, "CCSD(T)": 52.8, "ωB97M-V in C-PCM": 57.0}, {"member": "F⁻", "note": "Associative.", "ωB97M-V": 36.4, "PBE0-D3(BJ)": 38.4, "r²SCAN-D4": 33.2, "LC-ωPBE-D3(BJ)": 39.3, "CCSD(T)": 44.8, "ωB97M-V in C-PCM": 39.2}, {"member": "HF₂⁻", "note": "Associative.", "ωB97M-V": 37.9, "PBE0-D3(BJ)": 45.1, "r²SCAN-D4": 34.2, "LC-ωPBE-D3(BJ)": 47.6, "ωB97M-V in C-PCM": 37.8}, {"member": "HF with H₃O⁺", "note": "Associative. Its zero leaves out the coming together of HF and H₃O⁺ from a dilute bath, whose free energy is +21 kJ/mol by ωB97M-V at 1 mol/L, from three waters round each. Its record lists a doubt.", "ωB97M-V": 51.6, "PBE0-D3(BJ)": 56.1, "r²SCAN-D4": 50.7, "LC-ωPBE-D3(BJ)": 57.4, "ωB97M-V in C-PCM": 62.8}, {"member": "H₃PO₄", "note": "Associative. Its record lists a doubt.", "ωB97M-V": 49.1, "PBE0-D3(BJ)": 41.9, "r²SCAN-D4": 42.9, "LC-ωPBE-D3(BJ)": 49.7, "ωB97M-V in C-PCM": 51.6}, {"member": "water, helped by H₃PO₄", "note": "Associative.", "ωB97M-V": 48.3, "PBE0-D3(BJ)": 48.5, "r²SCAN-D4": 47.1, "LC-ωPBE-D3(BJ)": 54.2, "ωB97M-V in C-PCM": 49.1}], "agreement": {"margin": 4.0, "all methods": {"on_each_member's_sign": {"agree": 9, "disagree": 0}, "on_each_pair's_order": {"agree": 10, "disagree": 7, "too_close_to_tell": 19}}, "PBE0-D3(BJ) against ωB97M-V": {"on_each_member's_sign": {"agree": 9, "disagree": 0}, "on_each_pair's_order": {"agree": 13, "disagree": 1, "too_close_to_tell": 22}, "mean_difference": -0.689, "mean_absolute_difference_as_percent_of_the_mean_size": 10.0, "mean_absolute_difference_in_changes_between_members_as_percent_of_their_mean_size": 76.4}, "r²SCAN-D4 against ωB97M-V": {"on_each_member's_sign": {"agree": 9, "disagree": 0}, "on_each_pair's_order": {"agree": 20, "disagree": 0, "too_close_to_tell": 16}, "mean_difference": -4.93, "mean_absolute_difference_as_percent_of_the_mean_size": 10.5, "mean_absolute_difference_in_changes_between_members_as_percent_of_their_mean_size": 46.0}, "LC-ωPBE-D3(BJ) against ωB97M-V": {"on_each_member's_sign": {"agree": 9, "disagree": 0}, "on_each_pair's_order": {"agree": 17, "disagree": 1, "too_close_to_tell": 18}, "mean_difference": 1.94, "mean_absolute_difference_as_percent_of_the_mean_size": 7.7, "mean_absolute_difference_in_changes_between_members_as_percent_of_their_mean_size": 61.5}, "ωB97M-V in C-PCM against ωB97M-V": {"on_each_member's_sign": {"agree": 9, "disagree": 0}, "on_each_pair's_order": {"agree": 19, "disagree": 3, "too_close_to_tell": 14}, "mean_difference": 5.88, "mean_absolute_difference_as_percent_of_the_mean_size": 14.1, "mean_absolute_difference_in_changes_between_members_as_percent_of_their_mean_size": 94.7}, "CCSD(T) against ωB97M-V": {"on_each_member's_sign": {"agree": 4, "disagree": 0}, "on_each_pair's_order": {"agree": 2, "disagree": 1, "too_close_to_tell": 3}, "mean_difference": 6.57, "mean_absolute_difference_as_percent_of_the_mean_size": 15.2, "mean_absolute_difference_in_changes_between_members_as_percent_of_their_mean_size": 105.5}}}, {"quantity": "the path's highest free energy above the separate reactants at 25 °C, in kJ/mol", "methods_and_checks": ["Each cluster is a free molecule, whose name gives the bond that breaks after a dash, or as atoms 1 and 2 of its SMILES, and one step's rate isn't a film's etch rate. The functionals' values are def2-TZVPD single points by PySCF 2.15.1, in SMD water unless another continuum is named, on B3LYP-D4's structures, which a learned potential proposed, and with B3LYP-D4's vibrations. Any CCSD(T) is Psi4 1.11's DLPNO, with MP2's correction to the basis limit and ωB97M-V's solvation. The separate reactants are the cluster alone, and the etchant with its waters, each at 1 mol/L but for water, which is pure. Every method's barrier is along the path whose top is the lowest found by ωB97M-V, though it may start from a minimum beside that path, and every method's highest free energy is on that same path, which needn't be the lowest by the other methods. These calculations missed their check against measurements. ωB97M-V's barriers are 13 kJ/mol (17%) off on average for molecules in water, and order 49 of 53 clearly different pairs rightly, but its differences are about as far off as the measured ones are large. Against films' etch rates it's 27 kJ/mol (30%) off for Si, Ge and their compounds, and 44 (54%) too low for metals' oxides. It orders only 24 of 35 clear pairs of films rightly, and wrongly makes nitride faster than silica in dilute HF, and Ge slower than Si in H₂O₂.", {"for": ["OH⁻", "H₃O⁺ (hydrolysis)", "water, helped by H₃PO₄"], "about": "Water's own path also runs in such a bath, so a barrier above water's doesn't mean that this etchant slows the step."}, {"for": ["HF with H₃O⁺"], "about": "The etchant's parts start together, and the cost of bringing them together from a dilute bath is left out."}], "members": [{"member": "water", "ωB97M-V": 40.9, "PBE0-D3(BJ)": 45.2, "r²SCAN-D4": 37.2, "LC-ωPBE-D3(BJ)": 41.1, "CCSD(T)": 55.6, "ωB97M-V in C-PCM": 60.4}, {"member": "OH⁻", "ωB97M-V": 36.5, "PBE0-D3(BJ)": 42.0, "r²SCAN-D4": 35.4, "LC-ωPBE-D3(BJ)": 42.4, "CCSD(T)": 43.5, "ωB97M-V in C-PCM": 39.7}, {"member": "H₃O⁺ (hydrolysis)", "ωB97M-V": 62.1, "PBE0-D3(BJ)": 60.2, "r²SCAN-D4": 56.7, "LC-ωPBE-D3(BJ)": 60.5, "ωB97M-V in C-PCM": 74.0}, {"member": "HF", "ωB97M-V": 33.6, "PBE0-D3(BJ)": 38.8, "r²SCAN-D4": 31.2, "LC-ωPBE-D3(BJ)": 35.8, "CCSD(T)": 44.0, "ωB97M-V in C-PCM": 43.9}, {"member": "F⁻", "ωB97M-V": 34.9, "PBE0-D3(BJ)": 38.4, "r²SCAN-D4": 33.2, "LC-ωPBE-D3(BJ)": 39.3, "CCSD(T)": 39.9, "ωB97M-V in C-PCM": 39.2}, {"member": "HF₂⁻", "ωB97M-V": 37.9, "PBE0-D3(BJ)": 45.1, "r²SCAN-D4": 34.2, "LC-ωPBE-D3(BJ)": 47.6, "ωB97M-V in C-PCM": 37.8}, {"member": "HF with H₃O⁺", "ωB97M-V": 49.2, "PBE0-D3(BJ)": 56.1, "r²SCAN-D4": 49.3, "LC-ωPBE-D3(BJ)": 53.7, "ωB97M-V in C-PCM": 62.8}, {"member": "H₃PO₄", "ωB97M-V": 35.5, "PBE0-D3(BJ)": 38.9, "r²SCAN-D4": 33.5, "LC-ωPBE-D3(BJ)": 38.4, "ωB97M-V in C-PCM": 35.1}, {"member": "water, helped by H₃PO₄", "ωB97M-V": 34.3, "PBE0-D3(BJ)": 35.9, "r²SCAN-D4": 30.6, "LC-ωPBE-D3(BJ)": 32.9, "ωB97M-V in C-PCM": 46.2}], "agreement": {"margin": 4.0, "all methods": {"on_each_member's_sign": {"agree": 9, "disagree": 0}, "on_each_pair's_order": {"agree": 16, "disagree": 7, "too_close_to_tell": 13}}, "PBE0-D3(BJ) against ωB97M-V": {"on_each_member's_sign": {"agree": 9, "disagree": 0}, "on_each_pair's_order": {"agree": 20, "disagree": 0, "too_close_to_tell": 16}, "mean_difference": 3.97, "mean_absolute_difference_as_percent_of_the_mean_size": 10.8, "mean_absolute_difference_in_changes_between_members_as_percent_of_their_mean_size": 33.6}, "r²SCAN-D4 against ωB97M-V": {"on_each_member's_sign": {"agree": 9, "disagree": 0}, "on_each_pair's_order": {"agree": 17, "disagree": 0, "too_close_to_tell": 19}, "mean_difference": -2.62, "mean_absolute_difference_as_percent_of_the_mean_size": 6.5, "mean_absolute_difference_in_changes_between_members_as_percent_of_their_mean_size": 20.5}, "LC-ωPBE-D3(BJ) against ωB97M-V": {"on_each_member's_sign": {"agree": 9, "disagree": 0}, "on_each_pair's_order": {"agree": 18, "disagree": 0, "too_close_to_tell": 18}, "mean_difference": 2.98, "mean_absolute_difference_as_percent_of_the_mean_size": 9.0, "mean_absolute_difference_in_changes_between_members_as_percent_of_their_mean_size": 45.0}, "ωB97M-V in C-PCM against ωB97M-V": {"on_each_member's_sign": {"agree": 9, "disagree": 0}, "on_each_pair's_order": {"agree": 19, "disagree": 1, "too_close_to_tell": 16}, "mean_difference": 8.24, "mean_absolute_difference_as_percent_of_the_mean_size": 20.6, "mean_absolute_difference_in_changes_between_members_as_percent_of_their_mean_size": 84.2}, "CCSD(T) against ωB97M-V": {"on_each_member's_sign": {"agree": 4, "disagree": 0}, "on_each_pair's_order": {"agree": 3, "disagree": 0, "too_close_to_tell": 3}, "mean_difference": 9.28, "mean_absolute_difference_as_percent_of_the_mean_size": 25.4, "mean_absolute_difference_in_changes_between_members_as_percent_of_their_mean_size": null}}}, {"quantity": "the free energy of the whole reaction with the neutral reagent, between separate molecules with no explicit water at 25 °C, in kJ/mol", "methods_and_checks": ["Each cluster is a free molecule, whose name gives the bond that breaks after a dash, or as atoms 1 and 2 of its SMILES, and one step's rate isn't a film's etch rate. The functionals' values are def2-TZVPD single points by PySCF 2.15.1, in SMD water unless another continuum is named, on B3LYP-D4's structures, which a learned potential proposed, and with B3LYP-D4's vibrations. Any CCSD(T) is Psi4 1.11's DLPNO, with MP2's correction to the basis limit and ωB97M-V's solvation. The separate reactants are the cluster alone, and the etchant with its waters, each at 1 mol/L but for water, which is pure.", "Against eight measured equilibria, ωB97M-V's net reactions are 28 kJ/mol (109%) too favourable for the four in which HF replaces a borate's OH, and 6 (47%) off on average for the rest.", {"for": ["HF"], "about": "Against the NBS tables (Wagman et al., J. Phys. Chem. Ref. Data 11, Suppl. 2, 1982), ωB97M-V in SMD hydrates a lone HF 14 kJ/mol (43%) too weakly, and a water 4 kJ/mol (16%) too strongly, which by itself makes the side with HF too high."}], "members": [{"member": "water", "ωB97M-V": -34.7, "PBE0-D3(BJ)": -34.2, "r²SCAN-D4": -38.9, "LC-ωPBE-D3(BJ)": -31.3, "CCSD(T)": -34.7, "ωB97M-V in C-PCM": -38.2}, {"member": "HF", "ωB97M-V": -46.4, "PBE0-D3(BJ)": -44.9, "r²SCAN-D4": -53.7, "LC-ωPBE-D3(BJ)": -40.8, "CCSD(T)": -49.1, "ωB97M-V in C-PCM": -47.5}, {"member": "H₃PO₄", "ωB97M-V": -10.2, "PBE0-D3(BJ)": -10.2, "r²SCAN-D4": -14.1, "LC-ωPBE-D3(BJ)": -8.3, "CCSD(T)": -12.1, "ωB97M-V in C-PCM": -13.0}], "agreement": {"margin": 4.0, "all methods": {"on_each_member's_sign": {"agree": 3, "disagree": 0}, "on_each_pair's_order": {"agree": 3, "disagree": 0}}, "PBE0-D3(BJ) against ωB97M-V": {"on_each_member's_sign": {"agree": 3, "disagree": 0}, "on_each_pair's_order": {"agree": 3, "disagree": 0}, "mean_difference": 0.667, "mean_absolute_difference_as_percent_of_the_mean_size": 2.2, "mean_absolute_difference_in_changes_between_members_as_percent_of_their_mean_size": 4.1}, "r²SCAN-D4 against ωB97M-V": {"on_each_member's_sign": {"agree": 3, "disagree": 0}, "on_each_pair's_order": {"agree": 3, "disagree": 0}, "mean_difference": -5.13, "mean_absolute_difference_as_percent_of_the_mean_size": 16.9, "mean_absolute_difference_in_changes_between_members_as_percent_of_their_mean_size": 9.4}, "LC-ωPBE-D3(BJ) against ωB97M-V": {"on_each_member's_sign": {"agree": 3, "disagree": 0}, "on_each_pair's_order": {"agree": 3, "disagree": 0}, "mean_difference": 3.63, "mean_absolute_difference_as_percent_of_the_mean_size": 11.9, "mean_absolute_difference_in_changes_between_members_as_percent_of_their_mean_size": 10.2}, "CCSD(T) against ωB97M-V": {"on_each_member's_sign": {"agree": 3, "disagree": 0}, "on_each_pair's_order": {"agree": 3, "disagree": 0}, "mean_difference": -1.53, "mean_absolute_difference_as_percent_of_the_mean_size": 5.0, "mean_absolute_difference_in_changes_between_members_as_percent_of_their_mean_size": 7.5}, "ωB97M-V in C-PCM against ωB97M-V": {"on_each_member's_sign": {"agree": 3, "disagree": 0}, "on_each_pair's_order": {"agree": 3, "disagree": 0}, "mean_difference": -2.47, "mean_absolute_difference_as_percent_of_the_mean_size": 8.1, "mean_absolute_difference_in_changes_between_members_as_percent_of_their_mean_size": 6.6}}}]}